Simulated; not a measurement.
{"material": "amorphous Hf₀.₈Mg₀.₂O₁.₁N₀.₄₇ on 4H-SiC", "family": "amorphous insulators on GaN and silicon carbide", "design": {"channel": "4H-SiC", "host": "Hf", "guest": "Mg", "share": 0.2, "nitrogen": 0.3}, "what": "one periodic stack of amorphous Hf₀.₈Mg₀.₂O₁.₁N₀.₄₇ and 4H-SiC(0001), with two interfaces", "formula": "Hf32Mg8C120H24N22O51Si120", "method": "Quenched from the melt with the learned potential PET-MAD, and partly relaxed in r²SCAN with the channel's inner planes held. The barriers use this stack's line-up, HSE06 edges for the channel, and dielectric-dependent PBE0 edges for the vibrating glass. The channel is two mirrored halves, whose backs are capped with hydrogen and face each other across a gap.", "check_against_measurements": {"summary": "Barriers for holes were compared with 18 photoemission values from three groups, mostly of simple oxides on GaN. A change of insulator within one group's values was 0.63 eV off, against 1.03 eV for predicting no change, but among the metal oxides alone it was hardly better than predicting no change. Barriers for electrons failed the same check (1.6 eV off, no better than no change), and oxynitrides, the interface's own dipole and the other properties are unchecked.", "properties": {"barrier for holes": {"bar": "missed, with an error in a change of 0.63 eV, where 0.5 was allowed and predicting no change gives 1.03", "least_change_taken_as_resolved": "0.65 eV"}}, "failed": {"barrier for electrons": "an error in a change of 1.63 eV, against a bar of 0.50 and 1.60 for predicting no change"}}, "known_limit": "Against 12 measured cases on GaN and SiC, ten of this method's conduction edges were within about 0.8 eV, as often high as low. MgO's was about 3 eV too low, and that of an oxide of Al and Ti 1.5 eV too high. So a change in the barrier for electrons between insulators was no better than predicting none.", "caveats": ["By our own rule, a cell is partly crystallised if its cations' strongest Bragg peak is over half a perfect crystal's. Glassy ones have 0.15 to 0.4 of it, and some lie between.", "The hybrid's gaps of these glasses can miss those of real films by about 2 eV either way. Silica's is 9.9 eV against a measured 8.9 (Afanas'ev and Stesmans, 2000), and MgO's barriers on GaN are 2.3 eV for holes and 0.1 for electrons, against a measured 1.2 and 2.8 (Supardan and colleagues, 2019)."], "against_photoemission": "This very pair wasn't compared. In the check's HfO₂ on 4H-SiC, the insulator's conduction edge over the channel's valence edge is 0.23 eV above one group's measured value, and the barrier for holes is 0.57 eV above one group's measured value. Nitrogen moves the valence edge, and this design may miss by another amount.", "quench_ps": 13.8, "partly_crystallised": false, "strongest_bragg_peak_of_the_cations": 0.28, "barriers_ev": {"electrons": 0.214, "holes": 1.132}, "r2scan_gap_at_one_k_point_ev": 2.285, "largest_force_left_ev_angstrom": 0.059, "structure_from_learned_potential": {"lattice_angstrom": [[9.228, 5.328, 0.0], [-9.228, 5.328, 0.0], [0.0, 0.0, 43.68]], "sites_fractional": [["Si", 0.9979, 0.4993, 0.6247], ["Si", 0.1651, 0.8334, 0.6268], ["Si", 0.9962, 0.9987, 0.6278], ["Si", 0.1643, 0.3308, 0.6277], ["Si", 0.333, 0.6681, 0.6254], ["Si", 0.3342, 0.1677, 0.628], ["Si", 0.4976, 0.4982, 0.6279], ["Si", 0.665, 0.831, 0.6274], ["Si", 0.4987, 0.0003, 0.6272], ["Si", 0.6666, 0.3346, 0.6266], ["Si", 0.8295, 0.6668, 0.6279], ["Si", 0.8329, 0.1661, 0.6272], ["C", 0.1658, 0.6678, 0.6123], ["C", 0.3322, 0.9997, 0.6132], ["C", 0.1648, 0.1645, 0.6137], ["C", 0.3311, 0.4992, 0.6132], ["C", 0.5001, 0.8346, 0.6132], ["C", 0.4989, 0.333, 0.6128], ["C", 0.6634, 0.6647, 0.613], ["C", 0.8316, 0.9986, 0.6132], ["C", 0.6658, 0.166, 0.6134], ["C", 0.8323, 0.5014, 0.6127], ["C", 0.9986, 0.8338, 0.6135], ["C", 0.9991, 0.3326, 0.6126], ["Si", 0.1665, 0.6671, 0.5691], ["Si", 0.3331, 0.0002, 0.5698], ["Si", 0.1662, 0.1661, 0.5701], ["Si", 0.333, 0.4997, 0.5698], ["Si", 0.5004, 0.8338, 0.5696], ["Si", 0.4997, 0.3333, 0.5698], ["Si", 0.666, 0.6661, 0.5699], ["Si", 0.8332, 0.9996, 0.5698], ["Si", 0.6663, 0.1663, 0.5698], ["Si", 0.8327, 0.5003, 0.5695], ["Si", 0.9997, 0.8337, 0.5699], ["Si", 0.9998, 0.3329, 0.5695], ["C", 0.1667, 0.5, 0.5555], ["C", 0.3333, 0.8333, 0.5555], ["C", 0.1667, 1.0, 0.5555], ["C", 0.3333, 0.3333, 0.5555], ["C", 0.5, 0.6667, 0.5555], ["C", 0.5, 0.1667, 0.5555], ["C", 0.6667, 0.5, 0.5555], ["C", 0.8333, 0.8333, 0.5555], ["C", 0.6667, 1.0, 0.5555], ["C", 0.8333, 0.3333, 0.5555], ["C", 0.0, 0.6667, 0.5555], ["C", 0.0, 0.1667, 0.5555], ["Si", 0.1667, 0.5, 0.5121], ["Si", 0.3333, 0.8333, 0.5121], ["Si", 0.1667, 1.0, 0.5121], ["Si", 0.3333, 0.3333, 0.5121], ["Si", 0.5, 0.6667, 0.5121], ["Si", 0.5, 0.1667, 0.5121], ["Si", 0.6667, 0.5, 0.5121], ["Si", 0.8333, 0.8333, 0.5121], ["Si", 0.6667, 1.0, 0.5121], ["Si", 0.8333, 0.3333, 0.5121], ["Si", 0.0, 0.6667, 0.5121], ["Si", 0.0, 0.1667, 0.5121], ["C", 0.1667, 0.6667, 0.4977], ["C", 0.3333, 0.0, 0.4977], ["C", 0.1667, 0.1667, 0.4977], ["C", 0.3333, 0.5, 0.4977], ["C", 0.5, 0.8333, 0.4977], ["C", 0.5, 0.3333, 0.4977], ["C", 0.6667, 0.6667, 0.4977], ["C", 0.8333, 0.0, 0.4977], ["C", 0.6667, 0.1667, 0.4977], ["C", 0.8333, 0.5, 0.4977], ["C", 0.0, 0.8333, 0.4977], ["C", 0.0, 0.3333, 0.4977], ["Si", 0.1667, 0.6667, 0.4544], ["Si", 0.3333, 0.0, 0.4544], ["Si", 0.1667, 0.1667, 0.4544], ["Si", 0.3333, 0.5, 0.4544], ["Si", 0.5, 0.8333, 0.4544], ["Si", 0.5, 0.3333, 0.4544], ["Si", 0.6667, 0.6667, 0.4544], ["Si", 0.8333, 0.0, 0.4544], ["Si", 0.6667, 0.1667, 0.4544], ["Si", 0.8333, 0.5, 0.4544], ["Si", 0.0, 0.8333, 0.4544], ["Si", 0.0, 0.3333, 0.4544], ["C", 1.0, 0.5, 0.4402], ["C", 0.1667, 0.8333, 0.4402], ["C", 0.0, 0.0, 0.4402], ["C", 0.1667, 0.3333, 0.4402], ["C", 0.3333, 0.6667, 0.4402], ["C", 0.3333, 0.1667, 0.4402], ["C", 0.5, 0.5, 0.4402], ["C", 0.6667, 0.8333, 0.4402], ["C", 0.5, 1.0, 0.4402], ["C", 0.6667, 0.3333, 0.4402], ["C", 0.8333, 0.6667, 0.4402], ["C", 0.8333, 0.1667, 0.4402], ["Si", 1.0, 0.5, 0.3968], ["Si", 0.1667, 0.8333, 0.3968], ["Si", 0.0, 0.0, 0.3968], ["Si", 0.1667, 0.3333, 0.3968], ["Si", 0.3333, 0.6667, 0.3968], ["Si", 0.3333, 0.1667, 0.3968], ["Si", 0.5, 0.5, 0.3968], ["Si", 0.6667, 0.8333, 0.3968], ["Si", 0.5, 1.0, 0.3968], ["Si", 0.6667, 0.3333, 0.3968], ["Si", 0.8333, 0.6667, 0.3968], ["Si", 0.8333, 0.1667, 0.3968], ["C", 0.1667, 0.6667, 0.3824], ["C", 0.3333, 0.0, 0.3824], ["C", 0.1667, 0.1667, 0.3824], ["C", 0.3333, 0.5, 0.3824], ["C", 0.5, 0.8333, 0.3824], ["C", 0.5, 0.3333, 0.3824], ["C", 0.6667, 0.6667, 0.3824], ["C", 0.8333, 0.0, 0.3824], ["C", 0.6667, 0.1667, 0.3824], ["C", 0.8333, 0.5, 0.3824], ["C", 0.0, 0.8333, 0.3824], ["C", 0.0, 0.3333, 0.3824], ["H", 0.1667, 0.6667, 0.3579], ["H", 0.3333, 0.0, 0.3579], ["H", 0.1667, 0.1667, 0.3579], ["H", 0.3333, 0.5, 0.3579], ["H", 0.5, 0.8333, 0.3579], ["H", 0.5, 0.3333, 0.3579], ["H", 0.6667, 0.6667, 0.3579], ["H", 0.8333, 0.0, 0.3579], ["H", 0.6667, 0.1667, 0.3579], ["H", 0.8333, 0.5, 0.3579], ["H", 0.0, 0.8333, 0.3579], ["H", 0.0, 0.3333, 0.3579], ["Si", 0.0037, 0.5011, 0.9992], ["Si", 0.1675, 0.8325, 0.9996], ["Si", 0.0058, 0.006, 0.9986], ["Si", 0.171, 0.3419, 0.0028], ["Si", 0.3376, 0.6689, 0.0007], ["Si", 0.3338, 0.1691, 0.9965], ["Si", 0.5052, 0.5011, 0.001], ["Si", 0.6726, 0.8363, 0.0001], ["Si", 0.5013, 0.0019, 0.9986], ["Si", 0.6694, 0.3308, 0.9989], ["Si", 0.8361, 0.6674, 0.9996], ["Si", 0.833, 0.1649, 0.0011], ["C", 0.1694, 0.6674, 0.0142], ["C", 0.3337, 0.0019, 0.0127], ["C", 0.1703, 0.1711, 0.0138], ["C", 0.34, 0.5045, 0.0155], ["C", 0.5038, 0.8363, 0.0139], ["C", 0.5016, 0.3321, 0.0132], ["C", 0.6708, 0.6683, 0.0145], ["C", 0.8383, 0.0016, 0.0144], ["C", 0.6672, 0.1659, 0.0147], ["C", 0.8358, 0.5009, 0.0136], ["C", 0.0016, 0.8358, 0.0133], ["C", 0.9998, 0.3341, 0.0148], ["Si", 0.167, 0.6669, 0.0576], ["Si", 0.3336, 0.0008, 0.0568], ["Si", 0.1674, 0.1669, 0.0573], ["Si", 0.3349, 0.501, 0.0583], ["Si", 0.5007, 0.8342, 0.0574], ["Si", 0.4999, 0.3324, 0.0571], ["Si", 0.6675, 0.6669, 0.0578], ["Si", 0.8344, 0.0002, 0.0577], ["Si", 0.6664, 0.1665, 0.0577], ["Si", 0.8337, 0.5001, 0.0572], ["Si", 0.0, 0.8338, 0.0572], ["Si", 0.9994, 0.3334, 0.058], ["C", 0.1667, 0.5, 0.0719], ["C", 0.3333, 0.8333, 0.0719], ["C", 0.1667, 1.0, 0.0719], ["C", 0.3333, 0.3333, 0.0719], ["C", 0.5, 0.6667, 0.0719], ["C", 0.5, 0.1667, 0.0719], ["C", 0.6667, 0.5, 0.0719], ["C", 0.8333, 0.8333, 0.0719], ["C", 0.6667, 1.0, 0.0719], ["C", 0.8333, 0.3333, 0.0719], ["C", 0.0, 0.6667, 0.0719], ["C", 0.0, 0.1667, 0.0719], ["Si", 0.1667, 0.5, 0.1153], ["Si", 0.3333, 0.8333, 0.1153], ["Si", 0.1667, 1.0, 0.1153], ["Si", 0.3333, 0.3333, 0.1153], ["Si", 0.5, 0.6667, 0.1153], ["Si", 0.5, 0.1667, 0.1153], ["Si", 0.6667, 0.5, 0.1153], ["Si", 0.8333, 0.8333, 0.1153], ["Si", 0.6667, 1.0, 0.1153], ["Si", 0.8333, 0.3333, 0.1153], ["Si", 0.0, 0.6667, 0.1153], ["Si", 0.0, 0.1667, 0.1153], ["C", 0.1667, 0.6667, 0.1297], ["C", 0.3333, 0.0, 0.1297], ["C", 0.1667, 0.1667, 0.1297], ["C", 0.3333, 0.5, 0.1297], ["C", 0.5, 0.8333, 0.1297], ["C", 0.5, 0.3333, 0.1297], ["C", 0.6667, 0.6667, 0.1297], ["C", 0.8333, 0.0, 0.1297], ["C", 0.6667, 0.1667, 0.1297], ["C", 0.8333, 0.5, 0.1297], ["C", 0.0, 0.8333, 0.1297], ["C", 0.0, 0.3333, 0.1297], ["Si", 0.1667, 0.6667, 0.1729], ["Si", 0.3333, 0.0, 0.1729], ["Si", 0.1667, 0.1667, 0.1729], ["Si", 0.3333, 0.5, 0.1729], ["Si", 0.5, 0.8333, 0.1729], ["Si", 0.5, 0.3333, 0.1729], ["Si", 0.6667, 0.6667, 0.1729], ["Si", 0.8333, 0.0, 0.1729], ["Si", 0.6667, 0.1667, 0.1729], ["Si", 0.8333, 0.5, 0.1729], ["Si", 0.0, 0.8333, 0.1729], ["Si", 0.0, 0.3333, 0.1729], ["C", 1.0, 0.5, 0.1872], ["C", 0.1667, 0.8333, 0.1872], ["C", 0.0, 0.0, 0.1872], ["C", 0.1667, 0.3333, 0.1872], ["C", 0.3333, 0.6667, 0.1872], ["C", 0.3333, 0.1667, 0.1872], ["C", 0.5, 0.5, 0.1872], ["C", 0.6667, 0.8333, 0.1872], ["C", 0.5, 1.0, 0.1872], ["C", 0.6667, 0.3333, 0.1872], ["C", 0.8333, 0.6667, 0.1872], ["C", 0.8333, 0.1667, 0.1872], ["Si", 1.0, 0.5, 0.2306], ["Si", 0.1667, 0.8333, 0.2306], ["Si", 0.0, 0.0, 0.2306], ["Si", 0.1667, 0.3333, 0.2306], ["Si", 0.3333, 0.6667, 0.2306], ["Si", 0.3333, 0.1667, 0.2306], ["Si", 0.5, 0.5, 0.2306], ["Si", 0.6667, 0.8333, 0.2306], ["Si", 0.5, 1.0, 0.2306], ["Si", 0.6667, 0.3333, 0.2306], ["Si", 0.8333, 0.6667, 0.2306], ["Si", 0.8333, 0.1667, 0.2306], ["C", 0.1667, 0.6667, 0.245], ["C", 0.3333, 0.0, 0.245], ["C", 0.1667, 0.1667, 0.245], ["C", 0.3333, 0.5, 0.245], ["C", 0.5, 0.8333, 0.245], ["C", 0.5, 0.3333, 0.245], ["C", 0.6667, 0.6667, 0.245], ["C", 0.8333, 0.0, 0.245], ["C", 0.6667, 0.1667, 0.245], ["C", 0.8333, 0.5, 0.245], ["C", 0.0, 0.8333, 0.245], ["C", 0.0, 0.3333, 0.245], ["H", 0.1667, 0.6667, 0.2695], ["H", 0.3333, 0.0, 0.2695], ["H", 0.1667, 0.1667, 0.2695], ["H", 0.3333, 0.5, 0.2695], ["H", 0.5, 0.8333, 0.2695], ["H", 0.5, 0.3333, 0.2695], ["H", 0.6667, 0.6667, 0.2695], ["H", 0.8333, 0.0, 0.2695], ["H", 0.6667, 0.1667, 0.2695], ["H", 0.8333, 0.5, 0.2695], ["H", 0.0, 0.8333, 0.2695], ["H", 0.0, 0.3333, 0.2695], ["O", 0.3429, 0.661, 0.9629], ["N", 0.021, 0.3052, 0.9097], ["Hf", 0.604, 0.9253, 0.8681], ["Hf", 0.9596, 0.6296, 0.6933], ["N", 0.7191, 0.3963, 0.7878], ["N", 0.9585, 0.7054, 0.7822], ["Hf", 0.2717, 0.381, 0.8111], ["Mg", 0.8361, 0.3374, 0.7482], ["Hf", 0.7175, 0.3304, 0.8747], ["Hf", 0.9743, 0.1714, 0.6973], ["Hf", 0.8616, 0.3237, 0.9354], ["O", 0.338, 0.0234, 0.8999], ["Hf", 0.7648, 0.5792, 0.761], ["O", 0.0165, 0.3556, 0.7204], ["O", 0.7626, 0.5244, 0.8469], ["N", 0.6827, 0.8387, 0.9608], ["N", 0.6745, 0.327, 0.9597], ["N", 0.7649, 0.0446, 0.8338], ["O", 0.5248, 0.8316, 0.9091], ["O", 0.6889, 0.1605, 0.9027], ["O", 0.0889, 0.2327, 0.8363], ["Hf", 0.8497, 0.8583, 0.9327], ["O", 0.5359, 0.3183, 0.9016], ["O", 0.8855, 0.8306, 0.8434], ["Hf", 0.5374, 0.192, 0.6937], ["Hf", 0.18, 0.5124, 0.7572], ["Hf", 0.7231, 0.8195, 0.8157], ["O", 0.6824, 0.6639, 0.91], ["O", 0.2014, 0.9859, 0.778], ["N", 0.3196, 0.9814, 0.7219], ["O", 0.4841, 0.4864, 0.6651], ["N", 0.3383, 0.167, 0.6676], ["O", 0.1807, 0.3681, 0.9655], ["Hf", 0.1465, 0.8011, 0.7537], ["Hf", 0.5055, 0.6756, 0.9373], ["Hf", 0.36, 0.8358, 0.6977], ["O", 0.1244, 0.3023, 0.7763], ["O", 0.5002, 0.8235, 0.7239], ["N", 0.8362, 0.4897, 0.9073], ["Hf", 0.7882, 0.8044, 0.6957], ["Mg", 0.1923, 0.9708, 0.9337], ["Hf", 0.0556, 0.8857, 0.8159], ["N", 0.4051, 0.3952, 0.8493], ["O", 0.6663, 0.826, 0.6648], ["O", 0.8352, 0.5014, 0.726], ["O", 0.352, 0.5044, 0.9115], ["O", 0.3953, 0.2987, 0.791], ["N", 0.8327, 0.6756, 0.6668], ["Mg", 0.8392, 0.6873, 0.8763], ["Mg", 0.5148, 0.6697, 0.7509], ["O", 0.9295, 0.9613, 0.7921], ["O", 0.0731, 0.7191, 0.8387], ["Hf", 0.3958, 0.5671, 0.8677], ["N", 0.4752, 0.2948, 0.7249], ["N", 0.017, 0.0194, 0.958], ["O", 0.1661, 0.1572, 0.8939], ["O", 0.9888, 0.9951, 0.6672], ["Mg", 0.4919, 0.1521, 0.9349], ["Mg", 0.3908, 0.7417, 0.8094], ["O", 0.3264, 0.6762, 0.6638], ["Hf", 0.9463, 0.1487, 0.8004], ["N", 0.4227, 0.8839, 0.8462], ["N", 0.5468, 0.2276, 0.8423], ["N", 0.159, 0.327, 0.6672], ["Mg", 0.1848, 0.511, 0.9314], ["Hf", 0.9306, 0.5309, 0.8152], ["Hf", 0.3959, 0.1501, 0.7616], ["O", 0.823, 0.1566, 0.9632], ["O", 0.252, 0.7225, 0.7762], ["O", 0.6806, 0.6711, 0.7304], ["Hf", 0.3622, 0.189, 0.8695], ["Mg", 0.6581, 0.9992, 0.9378], ["O", 0.8448, 0.1666, 0.6643], ["O", 0.8349, 0.6666, 0.9607], ["O", 0.5053, 0.0076, 0.9611], ["O", 0.8261, 0.9821, 0.9004], ["Hf", 0.6607, 0.4768, 0.9336], ["N", 0.1623, 0.6622, 0.7176], ["N", 0.3231, 0.1713, 0.9564], ["O", 0.0019, 0.4649, 0.7801], ["O", 0.8498, 0.3344, 0.8389], ["O", 0.2189, 0.0119, 0.845], ["O", 0.1646, 0.8318, 0.6653], ["O", 0.8201, 0.9929, 0.7205], ["O", 0.9999, 0.8179, 0.7172], ["Hf", 0.659, 0.0053, 0.7479], ["O", 0.3164, 0.501, 0.7201], ["O", 0.3612, 0.5553, 0.7808], ["N", 0.1829, 0.6775, 0.9023], ["O", 0.2608, 0.5445, 0.8348], ["O", 0.5976, 0.8421, 0.7813], ["Hf", 0.9841, 0.1606, 0.8786], ["O", 0.1548, 0.1621, 0.7151], ["Hf", 0.1715, 0.5027, 0.6887], ["Hf", 0.1725, 0.0049, 0.6939], ["Hf", 0.2467, 0.8385, 0.8708], ["O", 0.669, 0.3334, 0.6639], ["O", 0.5174, 0.07, 0.7767], ["Hf", 0.5808, 0.4197, 0.8197], ["O", 0.9978, 0.8192, 0.9077], ["O", 0.1555, 0.8197, 0.962], ["O", 0.5198, 0.5113, 0.9627], ["O", 0.6477, 0.6156, 0.7943], ["O", 0.6741, 0.1664, 0.7207], ["O", 0.4888, 0.9981, 0.6657], ["N", 0.5771, 0.7358, 0.8496], ["Hf", 0.0273, 0.6599, 0.9297], ["Hf", 0.3535, 0.3474, 0.6969], ["N", 0.8005, 0.1682, 0.7757], ["Hf", 0.1675, 0.2147, 0.9391], ["Hf", 0.6681, 0.1664, 0.8114], ["N", 0.0098, 0.4989, 0.9598], ["O", 0.006, 0.5082, 0.6631]]}, "structure_after_r2scan": {"lattice_angstrom": [[9.228, 5.328, 0.0], [-9.228, 5.328, 0.0], [0.0, 0.0, 43.68]], "sites_fractional": [["Si", 0.997, 0.4981, 0.6249], ["Si", 0.1643, 0.832, 0.6267], ["Si", 0.9949, 0.9975, 0.6277], ["Si", 0.1631, 0.3297, 0.6279], ["Si", 0.3321, 0.6668, 0.6257], ["Si", 0.3335, 0.1663, 0.6282], ["Si", 0.4969, 0.4974, 0.628], ["Si", 0.6637, 0.8303, 0.6275], ["Si", 0.4978, 0.9992, 0.6274], ["Si", 0.6661, 0.3338, 0.6269], ["Si", 0.8285, 0.6659, 0.6281], ["Si", 0.8319, 0.1652, 0.6275], ["C", 0.1649, 0.6664, 0.6123], ["C", 0.3316, 0.9986, 0.6132], ["C", 0.1641, 0.1636, 0.6138], ["C", 0.3305, 0.4985, 0.6133], ["C", 0.499, 0.8336, 0.6133], ["C", 0.4987, 0.3325, 0.613], ["C", 0.6625, 0.6642, 0.6131], ["C", 0.8305, 0.9978, 0.6132], ["C", 0.665, 0.1652, 0.6135], ["C", 0.8316, 0.5004, 0.6128], ["C", 0.9978, 0.8328, 0.6135], ["C", 0.9979, 0.3316, 0.6126], ["Si", 0.1664, 0.6668, 0.5693], ["Si", 0.333, 1.0, 0.5699], ["Si", 0.1661, 0.1659, 0.5702], ["Si", 0.3328, 0.4995, 0.5699], ["Si", 0.5001, 0.8335, 0.5697], ["Si", 0.4996, 0.3332, 0.5699], ["Si", 0.6658, 0.6659, 0.57], ["Si", 0.833, 0.9995, 0.5699], ["Si", 0.6662, 0.1661, 0.57], ["Si", 0.8326, 0.5001, 0.5696], ["Si", 0.9996, 0.8335, 0.57], ["Si", 0.9997, 0.3327, 0.5696], ["C", 0.1667, 0.5, 0.5555], ["C", 0.3333, 0.8333, 0.5555], ["C", 0.1667, 1.0, 0.5555], ["C", 0.3333, 0.3333, 0.5555], ["C", 0.5, 0.6667, 0.5555], ["C", 0.5, 0.1667, 0.5555], ["C", 0.6667, 0.5, 0.5555], ["C", 0.8333, 0.8333, 0.5555], ["C", 0.6667, 1.0, 0.5555], ["C", 0.8333, 0.3333, 0.5555], ["C", 0.0, 0.6667, 0.5555], ["C", 0.0, 0.1667, 0.5555], ["Si", 0.1667, 0.5, 0.5121], ["Si", 0.3333, 0.8333, 0.5121], ["Si", 0.1667, 1.0, 0.5121], ["Si", 0.3333, 0.3333, 0.5121], ["Si", 0.5, 0.6667, 0.5121], ["Si", 0.5, 0.1667, 0.5121], ["Si", 0.6667, 0.5, 0.5121], ["Si", 0.8333, 0.8333, 0.5121], ["Si", 0.6667, 1.0, 0.5121], ["Si", 0.8333, 0.3333, 0.5121], ["Si", 0.0, 0.6667, 0.5121], ["Si", 0.0, 0.1667, 0.5121], ["C", 0.1667, 0.6667, 0.4977], ["C", 0.3333, 0.0, 0.4977], ["C", 0.1667, 0.1667, 0.4977], ["C", 0.3333, 0.5, 0.4977], ["C", 0.5, 0.8333, 0.4977], ["C", 0.5, 0.3333, 0.4977], ["C", 0.6667, 0.6667, 0.4977], ["C", 0.8333, 0.0, 0.4977], ["C", 0.6667, 0.1667, 0.4977], ["C", 0.8333, 0.5, 0.4977], ["C", 0.0, 0.8333, 0.4977], ["C", 0.0, 0.3333, 0.4977], ["Si", 0.1667, 0.6667, 0.4544], ["Si", 0.3333, 0.0, 0.4544], ["Si", 0.1667, 0.1667, 0.4544], ["Si", 0.3333, 0.5, 0.4544], ["Si", 0.5, 0.8333, 0.4544], ["Si", 0.5, 0.3333, 0.4544], ["Si", 0.6667, 0.6667, 0.4544], ["Si", 0.8333, 0.0, 0.4544], ["Si", 0.6667, 0.1667, 0.4544], ["Si", 0.8333, 0.5, 0.4544], ["Si", 0.0, 0.8333, 0.4544], ["Si", 0.0, 0.3333, 0.4544], ["C", 1.0, 0.5, 0.4402], ["C", 0.1667, 0.8333, 0.4402], ["C", 0.0, 0.0, 0.4402], ["C", 0.1667, 0.3333, 0.4402], ["C", 0.3333, 0.6667, 0.4402], ["C", 0.3333, 0.1667, 0.4402], ["C", 0.5, 0.5, 0.4402], ["C", 0.6667, 0.8333, 0.4402], ["C", 0.5, 1.0, 0.4402], ["C", 0.6667, 0.3333, 0.4402], ["C", 0.8333, 0.6667, 0.4402], ["C", 0.8333, 0.1667, 0.4402], ["Si", 1.0, 0.5, 0.3968], ["Si", 0.1667, 0.8333, 0.3968], ["Si", 0.0, 0.0, 0.3968], ["Si", 0.1667, 0.3333, 0.3968], ["Si", 0.3333, 0.6667, 0.3968], ["Si", 0.3333, 0.1667, 0.3968], ["Si", 0.5, 0.5, 0.3968], ["Si", 0.6667, 0.8333, 0.3968], ["Si", 0.5, 1.0, 0.3968], ["Si", 0.6667, 0.3333, 0.3968], ["Si", 0.8333, 0.6667, 0.3968], ["Si", 0.8333, 0.1667, 0.3968], ["C", 0.1667, 0.6667, 0.3824], ["C", 0.3333, 0.0, 0.3824], ["C", 0.1667, 0.1667, 0.3824], ["C", 0.3333, 0.5, 0.3824], ["C", 0.5, 0.8333, 0.3824], ["C", 0.5, 0.3333, 0.3824], ["C", 0.6667, 0.6667, 0.3824], ["C", 0.8333, 0.0, 0.3824], ["C", 0.6667, 0.1667, 0.3824], ["C", 0.8333, 0.5, 0.3824], ["C", 0.0, 0.8333, 0.3824], ["C", 0.0, 0.3333, 0.3824], ["H", 0.1667, 0.6667, 0.3579], ["H", 0.3333, 0.0, 0.3579], ["H", 0.1667, 0.1667, 0.3579], ["H", 0.3333, 0.5, 0.3579], ["H", 0.5, 0.8333, 0.3579], ["H", 0.5, 0.3333, 0.3579], ["H", 0.6667, 0.6667, 0.3579], ["H", 0.8333, 0.0, 0.3579], ["H", 0.6667, 0.1667, 0.3579], ["H", 0.8333, 0.5, 0.3579], ["H", 0.0, 0.8333, 0.3579], ["H", 0.0, 0.3333, 0.3579], ["Si", 0.003, 0.5007, 0.9991], ["Si", 0.1666, 0.8318, 0.9992], ["Si", 0.004, 0.0051, 0.9989], ["Si", 0.1699, 0.3405, 0.003], ["Si", 0.3361, 0.6676, 0.0011], ["Si", 0.3329, 0.1677, 0.9964], ["Si", 0.5041, 0.4999, 0.0014], ["Si", 0.6708, 0.8346, 0.0008], ["Si", 0.5005, 0.001, 0.9993], ["Si", 0.6687, 0.3305, 0.9993], ["Si", 0.8348, 0.6662, 0.9998], ["Si", 0.832, 0.1642, 0.0019], ["C", 0.1686, 0.6672, 0.0141], ["C", 0.3326, 0.0006, 0.0128], ["C", 0.1695, 0.1703, 0.0139], ["C", 0.3388, 0.5033, 0.0157], ["C", 0.5024, 0.8351, 0.0142], ["C", 0.5006, 0.3311, 0.0134], ["C", 0.6697, 0.667, 0.0149], ["C", 0.8368, 0.0006, 0.0149], ["C", 0.6664, 0.1653, 0.0152], ["C", 0.8355, 0.5004, 0.0137], ["C", 0.0011, 0.835, 0.0133], ["C", 0.9994, 0.3337, 0.015], ["Si", 0.1668, 0.6668, 0.0574], ["Si", 0.3331, 0.0004, 0.0567], ["Si", 0.1673, 0.1668, 0.0573], ["Si", 0.3348, 0.5008, 0.0583], ["Si", 0.5004, 0.8339, 0.0575], ["Si", 0.4996, 0.3321, 0.057], ["Si", 0.6674, 0.6666, 0.0578], ["Si", 0.8341, 0.9999, 0.0578], ["Si", 0.6661, 0.1664, 0.0578], ["Si", 0.8336, 0.5, 0.0572], ["Si", 1.0, 0.8337, 0.0571], ["Si", 0.9993, 0.3334, 0.0579], ["C", 0.1667, 0.5, 0.0719], ["C", 0.3333, 0.8333, 0.0719], ["C", 0.1667, 1.0, 0.0719], ["C", 0.3333, 0.3333, 0.0719], ["C", 0.5, 0.6667, 0.0719], ["C", 0.5, 0.1667, 0.0719], ["C", 0.6667, 0.5, 0.0719], ["C", 0.8333, 0.8333, 0.0719], ["C", 0.6667, 1.0, 0.0719], ["C", 0.8333, 0.3333, 0.0719], ["C", 0.0, 0.6667, 0.0719], ["C", 0.0, 0.1667, 0.0719], ["Si", 0.1667, 0.5, 0.1153], ["Si", 0.3333, 0.8333, 0.1153], ["Si", 0.1667, 1.0, 0.1153], ["Si", 0.3333, 0.3333, 0.1153], ["Si", 0.5, 0.6667, 0.1153], ["Si", 0.5, 0.1667, 0.1153], ["Si", 0.6667, 0.5, 0.1153], ["Si", 0.8333, 0.8333, 0.1153], ["Si", 0.6667, 1.0, 0.1153], ["Si", 0.8333, 0.3333, 0.1153], ["Si", 0.0, 0.6667, 0.1153], ["Si", 0.0, 0.1667, 0.1153], ["C", 0.1667, 0.6667, 0.1297], ["C", 0.3333, 0.0, 0.1297], ["C", 0.1667, 0.1667, 0.1297], ["C", 0.3333, 0.5, 0.1297], ["C", 0.5, 0.8333, 0.1297], ["C", 0.5, 0.3333, 0.1297], ["C", 0.6667, 0.6667, 0.1297], ["C", 0.8333, 0.0, 0.1297], ["C", 0.6667, 0.1667, 0.1297], ["C", 0.8333, 0.5, 0.1297], ["C", 0.0, 0.8333, 0.1297], ["C", 0.0, 0.3333, 0.1297], ["Si", 0.1667, 0.6667, 0.1729], ["Si", 0.3333, 0.0, 0.1729], ["Si", 0.1667, 0.1667, 0.1729], ["Si", 0.3333, 0.5, 0.1729], ["Si", 0.5, 0.8333, 0.1729], ["Si", 0.5, 0.3333, 0.1729], ["Si", 0.6667, 0.6667, 0.1729], ["Si", 0.8333, 0.0, 0.1729], ["Si", 0.6667, 0.1667, 0.1729], ["Si", 0.8333, 0.5, 0.1729], ["Si", 0.0, 0.8333, 0.1729], ["Si", 0.0, 0.3333, 0.1729], ["C", 1.0, 0.5, 0.1872], ["C", 0.1667, 0.8333, 0.1872], ["C", 0.0, 0.0, 0.1872], ["C", 0.1667, 0.3333, 0.1872], ["C", 0.3333, 0.6667, 0.1872], ["C", 0.3333, 0.1667, 0.1872], ["C", 0.5, 0.5, 0.1872], ["C", 0.6667, 0.8333, 0.1872], ["C", 0.5, 1.0, 0.1872], ["C", 0.6667, 0.3333, 0.1872], ["C", 0.8333, 0.6667, 0.1872], ["C", 0.8333, 0.1667, 0.1872], ["Si", 1.0, 0.5, 0.2306], ["Si", 0.1667, 0.8333, 0.2306], ["Si", 0.0, 0.0, 0.2306], ["Si", 0.1667, 0.3333, 0.2306], ["Si", 0.3333, 0.6667, 0.2306], ["Si", 0.3333, 0.1667, 0.2306], ["Si", 0.5, 0.5, 0.2306], ["Si", 0.6667, 0.8333, 0.2306], ["Si", 0.5, 1.0, 0.2306], ["Si", 0.6667, 0.3333, 0.2306], ["Si", 0.8333, 0.6667, 0.2306], ["Si", 0.8333, 0.1667, 0.2306], ["C", 0.1667, 0.6667, 0.245], ["C", 0.3333, 0.0, 0.245], ["C", 0.1667, 0.1667, 0.245], ["C", 0.3333, 0.5, 0.245], ["C", 0.5, 0.8333, 0.245], ["C", 0.5, 0.3333, 0.245], ["C", 0.6667, 0.6667, 0.245], ["C", 0.8333, 0.0, 0.245], ["C", 0.6667, 0.1667, 0.245], ["C", 0.8333, 0.5, 0.245], ["C", 0.0, 0.8333, 0.245], ["C", 0.0, 0.3333, 0.245], ["H", 0.1667, 0.6667, 0.2695], ["H", 0.3333, 0.0, 0.2695], ["H", 0.1667, 0.1667, 0.2695], ["H", 0.3333, 0.5, 0.2695], ["H", 0.5, 0.8333, 0.2695], ["H", 0.5, 0.3333, 0.2695], ["H", 0.6667, 0.6667, 0.2695], ["H", 0.8333, 0.0, 0.2695], ["H", 0.6667, 0.1667, 0.2695], ["H", 0.8333, 0.5, 0.2695], ["H", 0.0, 0.8333, 0.2695], ["H", 0.0, 0.3333, 0.2695], ["O", 0.3414, 0.6581, 0.9634], ["N", 0.0215, 0.2972, 0.911], ["Hf", 0.6195, 0.9103, 0.8713], ["Hf", 0.9539, 0.6228, 0.6933], ["N", 0.7237, 0.4096, 0.7862], ["N", 0.9583, 0.7085, 0.7826], ["Hf", 0.2704, 0.3737, 0.811], ["Mg", 0.8124, 0.3282, 0.7528], ["Hf", 0.7292, 0.3277, 0.8733], ["Hf", 0.974, 0.1691, 0.6971], ["Hf", 0.8602, 0.32, 0.9358], ["O", 0.3398, 0.014, 0.8994], ["Hf", 0.768, 0.587, 0.7604], ["O", 0.0165, 0.3501, 0.7206], ["O", 0.7595, 0.5166, 0.8468], ["N", 0.6795, 0.8348, 0.9615], ["N", 0.6732, 0.3253, 0.9601], ["N", 0.7723, 0.0447, 0.8393], ["O", 0.518, 0.8318, 0.9111], ["O", 0.694, 0.1632, 0.9043], ["O", 0.0929, 0.2321, 0.8377], ["Hf", 0.8487, 0.8532, 0.9343], ["O", 0.5319, 0.3109, 0.9017], ["O", 0.8859, 0.8205, 0.8434], ["Hf", 0.5377, 0.1907, 0.6937], ["Hf", 0.1684, 0.5004, 0.7576], ["Hf", 0.7244, 0.8099, 0.8154], ["O", 0.6744, 0.6581, 0.9109], ["O", 0.1923, 0.9827, 0.7774], ["N", 0.3137, 0.9773, 0.7215], ["O", 0.4837, 0.486, 0.6652], ["N", 0.3367, 0.1645, 0.6677], ["O", 0.1794, 0.3645, 0.9657], ["Hf", 0.1418, 0.7974, 0.7536], ["Hf", 0.5025, 0.6724, 0.9379], ["Hf", 0.3566, 0.8336, 0.6975], ["O", 0.1156, 0.2971, 0.778], ["O", 0.4913, 0.8203, 0.7253], ["N", 0.833, 0.4861, 0.9079], ["Hf", 0.785, 0.802, 0.6954], ["Mg", 0.1899, 0.9693, 0.9319], ["Hf", 0.0564, 0.8846, 0.8159], ["N", 0.4073, 0.383, 0.8488], ["O", 0.6637, 0.8256, 0.6649], ["O", 0.8326, 0.4982, 0.7262], ["O", 0.3502, 0.4989, 0.912], ["O", 0.3923, 0.292, 0.7908], ["N", 0.8292, 0.6733, 0.667], ["Mg", 0.8261, 0.6804, 0.8768], ["Mg", 0.5008, 0.6605, 0.7494], ["O", 0.9235, 0.9685, 0.795], ["O", 0.0847, 0.7202, 0.8372], ["Hf", 0.4072, 0.5527, 0.8682], ["N", 0.4739, 0.293, 0.7244], ["N", 0.0132, 0.018, 0.9586], ["O", 0.1635, 0.1461, 0.8945], ["O", 0.9858, 0.9927, 0.6671], ["Mg", 0.4915, 0.1473, 0.9349], ["Mg", 0.3844, 0.7273, 0.8081], ["O", 0.3247, 0.6728, 0.664], ["Hf", 0.9327, 0.1548, 0.8036], ["N", 0.449, 0.8974, 0.8434], ["N", 0.5523, 0.2178, 0.8421], ["N", 0.1572, 0.3248, 0.6674], ["Mg", 0.1834, 0.5076, 0.9315], ["Hf", 0.9285, 0.5263, 0.8157], ["Hf", 0.3846, 0.1432, 0.7603], ["O", 0.8219, 0.1565, 0.9642], ["O", 0.2376, 0.7098, 0.7768], ["O", 0.6743, 0.6731, 0.7302], ["Hf", 0.364, 0.1827, 0.8698], ["Mg", 0.658, 0.9981, 0.939], ["O", 0.8425, 0.1649, 0.6646], ["O", 0.8325, 0.6657, 0.961], ["O", 0.5056, 0.0067, 0.962], ["O", 0.8198, 0.9739, 0.9012], ["Hf", 0.6545, 0.4683, 0.9331], ["N", 0.1577, 0.6583, 0.7173], ["N", 0.3212, 0.1674, 0.9563], ["O", 0.9915, 0.4508, 0.7808], ["O", 0.8822, 0.3526, 0.8432], ["O", 0.2239, 0.0056, 0.8448], ["O", 0.163, 0.8301, 0.6653], ["O", 0.8198, 0.9919, 0.7212], ["O", 0.9942, 0.8124, 0.717], ["Hf", 0.6599, 0.9997, 0.748], ["O", 0.3154, 0.4983, 0.7203], ["O", 0.3537, 0.548, 0.7806], ["N", 0.1832, 0.6777, 0.9011], ["O", 0.2764, 0.5455, 0.8361], ["O", 0.5881, 0.8392, 0.784], ["Hf", 0.9812, 0.1558, 0.8785], ["O", 0.1543, 0.1588, 0.7151], ["Hf", 0.1697, 0.5006, 0.6891], ["Hf", 0.1686, 0.0013, 0.6933], ["Hf", 0.2573, 0.8353, 0.869], ["O", 0.6695, 0.3328, 0.6642], ["O", 0.4885, 0.0482, 0.7766], ["Hf", 0.5838, 0.4082, 0.8177], ["O", 0.9924, 0.8151, 0.9081], ["O", 0.1534, 0.8197, 0.9615], ["O", 0.5184, 0.5096, 0.9632], ["O", 0.6438, 0.6126, 0.7947], ["O", 0.6659, 0.1603, 0.7226], ["O", 0.4887, 0.9967, 0.6658], ["N", 0.5901, 0.7266, 0.8522], ["Hf", 0.0271, 0.6583, 0.9288], ["Hf", 0.3532, 0.3459, 0.6966], ["N", 0.7699, 0.1496, 0.7804], ["Hf", 0.1659, 0.2127, 0.939], ["Hf", 0.5998, 0.081, 0.8161], ["N", 0.0098, 0.4991, 0.9596], ["O", 0.0045, 0.5051, 0.6632]]}, "definitions": "The barrier for holes is the channel's valence edge less the insulator's, and that for electrons is the insulator's conduction edge less the channel's. By our own rule, the glass's valence edge passes over one filled level for every 20 anions, which in oxides usually puts it 0.2 to 0.7 eV under the highest, and with nitrogen can put it further. Its conduction edge passes over up to as many empty levels that are spread over fewer than ten atoms.", "run_times": ["r²SCAN and HSE06 on the channel's crystal (8 atoms): 8 s on 16 vCPUs (Intel Xeon).", "melt, quench and vibrations of the glass with PET-MAD, 6 runs (103 atoms): 2,665 to 5,043 s each on 4 vCPUs (AMD EPYC).", "r²SCAN relaxation of the glass in the DFT code, 6 runs (103 atoms): 160 to 564 s each on 16 vCPUs (AMD EPYC, Intel Xeon).", "levels of the glass in the DFT code, once with HSE06 and twice with dielectric-dependent PBE0, 6 runs (103 atoms): 505 to 885 s each on 16 vCPUs (AMD EPYC, Intel Xeon).", "melt and quench of the insulator on the channel with PET-MAD, 10 runs (281 atoms): 1,084 to 1,860 s each on 16 vCPUs (AMD EPYC).", "r²SCAN relaxation of the stack in the DFT code, 10 runs (377 atoms): 238 to 1,096 s each on 16 vCPUs (Intel Xeon)."]}